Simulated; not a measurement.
{"formula": "SrAl2Se4", "space_group": "Cccm", "property": "lattice thermal conductivity", "of": {"temperature_K": 600}, "method": {"name": "the phonons' Boltzmann equation with three-phonon, four-phonon and isotope scattering, and wave-like tunnelling between branches, on forces from r²SCAN+rVV10", "program": "The DFT code, phono3py 4.13 and FourPhonon 1.3, with our own scripts for the force constants", "known_error": "In our test of r²SCAN near 300 K on 44 crystals that are bonded in three dimensions, it lay typically 13% above single crystals' measured values and 50% above polycrystals', and one in ten was off by a factor of 2."}, "notes": ["The crystal is taken as perfectly ordered, and any mixing of its elements on one kind of site, as in a solid solution, would usually lower the conductivity, and greatly if their masses differ widely.", "The conductivity is a mean over directions, for the perfect lattice as it is at 0 K, whether or not that survives to this temperature.", "The force constants were fitted to the forces in 100 randomly displaced supercells, with Born charges found by perturbation theory with r²SCAN.", "The strongest bonds set the cubic forces' share, which says little of a loosely held atom.", "The carriers' medians are weighted by the heat that each mode carries, and that of the free path needn't be the product of the other two. These medians follow whichever modes still carry the heat, so more scattering can raise them.", "The carriers' speed along a direction is only its part that way, and the figures that name no direction are of the mean.", "Branches are counted from the lowest at each wavevector.", "The phonons' mesh has 550 wavevectors, and a listed mode's share of the heat is that of all its equivalent wavevectors together. The modes nearest Γ also stand for the longer waves that the mesh misses, so their shares, and those of the lowest frequencies, depend on the mesh.", "Tunnelling between branches is in the conductivity, and is left out of the shares of the heat and of the medians.", "The grains' walls are taken to scatter every phonon. The values by axis within one grain have the bulk crystal's tunnelling.", "An element's sites are numbered in the order in which the structure lists them.", "Wavevectors q are in the reciprocal axes of the conventional cell.", "The remaining notes are on the crystal's structure and ground state.", "The gap in r²SCAN+rVV10 is typically 20 to 30% too narrow, by our tests."], "values": {"conductivity_W_per_m_K": 1.4, "conductivity_by_axis_W_per_m_K": {"a": 2.2, "b": 1.0, "c": 0.93}, "isotopically_pure_conductivity_W_per_m_K": 1.4, "conductivity_in_100_nm_grains_W_per_m_K": 1.1, "conductivity_by_axis_within_one_100_nm_grain_W_per_m_K": {"a": 1.8, "b": 0.87, "c": 0.75}, "frequency_below_which_heat_is_carried_in_100_nm_grains_cm-1": {"50%": 53, "90%": 191}, "percent_of_heat_by_the_lowest_three_branches_in_100_nm_grains": 50, "lattice_thermal_diffusivity_mm2_per_s": 0.9, "isochoric_heat_capacity_MJ_per_m3_K": 1.53, "heat_carriers": {"median_free_path_nm": 9.3, "median_speed_km_per_s": 2.0, "median_lifetime_ps": 4.5, "percent_of_heat_capacity_that_carries_half_the_heat": 1.6}, "heat_carriers_along_the_best_direction": {"median_speed_km_per_s": 1.6, "median_lifetime_ps": 4.0, "percent_of_heat_capacity_that_carries_half_the_heat": 1.5}, "heat_carriers_along_the_worst_direction": {"median_speed_km_per_s": 1.5, "median_lifetime_ps": 5.8, "percent_of_heat_capacity_that_carries_half_the_heat": 0.41}, "frequency_below_which_heat_is_carried_cm-1": {"50%": 46, "90%": 163}, "percent_of_heat_by_frequency_cm-1": {"0 to 50": 55, "50 to 100": 26, "100 to 150": 7, "150 to 200": 4, "200 to 250": 0, "250 to 300": 0, "300 to 350": 2, "350 to 400": 3, "over 400": 2}, "percent_of_heat_by_branch": {"1": 16, "2": 22, "3": 21, "4": 3, "5": 5, "6": 2, "7 to 42": 31}, "modes_that_carry_the_most_heat": [{"branch": 3, "at": "q = (1/11, 0, 0)", "equivalent_wavevectors": 2, "frequency_cm-1": 24, "speed_km_per_s": 4.9, "lifetime_ps": 53, "percent_of_heat": 6.2}, {"branch": 2, "at": "q = (0, 0, 1/5)", "equivalent_wavevectors": 2, "frequency_cm-1": 14, "speed_km_per_s": 2.3, "lifetime_ps": 64, "percent_of_heat": 2.3}, {"branch": 1, "at": "q = (1/11, 0, 0)", "equivalent_wavevectors": 2, "frequency_cm-1": 11, "speed_km_per_s": 2.3, "lifetime_ps": 87, "percent_of_heat": 2.2}, {"branch": 3, "at": "q = (1/11, 0, 1/5)", "equivalent_wavevectors": 4, "frequency_cm-1": 32, "speed_km_per_s": 4.0, "lifetime_ps": 13, "percent_of_heat": 2.2}, {"branch": 3, "at": "q = (1/11, 1/5, 1/5)", "equivalent_wavevectors": 8, "frequency_cm-1": 38, "speed_km_per_s": 3.8, "lifetime_ps": 5.9, "percent_of_heat": 1.7}, {"branch": 2, "at": "q = (1/11, 1/5, 0)", "equivalent_wavevectors": 4, "frequency_cm-1": 20, "speed_km_per_s": 2.5, "lifetime_ps": 25, "percent_of_heat": 1.6}, {"branch": 3, "at": "q = (1/11, 1/5, 0)", "equivalent_wavevectors": 4, "frequency_cm-1": 33, "speed_km_per_s": 4.2, "lifetime_ps": 8.3, "percent_of_heat": 1.6}, {"branch": 2, "at": "q = (1/11, 0, 1/5)", "equivalent_wavevectors": 4, "frequency_cm-1": 20, "speed_km_per_s": 2.5, "lifetime_ps": 23, "percent_of_heat": 1.6}], "heat_capacity_weighted_anharmonic_linewidth_percent_of_frequency": 3.0, "cubic_forces_at_classical_thermal_displacements_percent_of_harmonic": 24, "four_phonon_percent_of_heat_carrying_phonons_scattering": 13, "tunnelling_percent_of_conductivity": 12}, "structure": {"cell": {"a": 6.204, "b": 10.927, "c": 10.959}, "sites": [["Sr", "4a", 0, 0, 0.25], ["Al", "8l", 0.001, 0.2591, 0], ["Se", "8k", 0.25, 0.25, 0.1672], ["Se", "8l", 0.2365, 0.9167, 0]], "relaxed_in": "r²SCAN+rVV10", "starting_structure": "a calculated one from the Materials Project"}, "ground_state": {"method": "r²SCAN+rVV10", "program": "dft", "energy_above_hull_meV_per_atom": 0, "magnetic_order": "none"}, "notes_on_the_results": {"notes": ["The conductivity would be 15% higher without four-phonon scattering, and unchanged in the relaxation-time approximation.", "Our own correction for the longest sound waves, which phono3py's mesh samples poorly, gives 10% of the conductivity.", "Tunnelling isn't calculated again for the mean values without four-phonon scattering, with one isotope of each element and in grains, but is held at 0.17 W/(m K).", "By the fitted force constants, the lowest optical mode at Γ is 50 cm⁻¹, with 69% of its kinetic energy on Sr and 31% on Se (16% on Se2 and 15% on Se1); and the lowest mode of the waves that double the cell, at q = (0, 0, 1/2), is 29 cm⁻¹, moving the atoms mostly along b, with 72% of its kinetic energy on Se (36% on Se1 and 35% on Se2), 17% on Sr and 11% on Al. Under 40 cm⁻¹ the fit can be off by tens of cm⁻¹, and can hide a weak instability.", "A separate calculation of its harmonic spectrum, by frozen waves, found no imaginary mode at its own wavevectors."]}, "run_times": {"this_property": ["Drawing of randomly displaced supercells: 1 s on 4 vCPUs (Intel Xeon).", "r²SCAN+rVV10 single point, 104 runs: from 10 s (42 atoms, 6 k-points) to 49 s (70 atoms, 12 k-points) on 16 vCPUs (AMD EPYC), summing to 38 min.", "r²SCAN DFPT permittivity and Born charges with their ground state (14 atoms, 32 k-points, further k-points of its own for the field's response): 18 s on 16 vCPUs (AMD EPYC).", "phono3py and FourPhonon, phonon Boltzmann transport with three-phonon scattering and randomly sampled four-phonon processes, after a fit of force constants to given forces (14 atoms, 550 three-phonon q-points): 4.6 min on 16 vCPUs (Intel Xeon).", "Together these used 11 vCPU-hours."]}}